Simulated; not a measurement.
{"formula": "KYbSiS4", "space_group": "P2_1", "property": "relaxed structure and ground state", "method": {"name": "SCAN", "program": "VASP 6.6.1", "in_general": "The crystal is relaxed with density functional theory in VASP, a plane-wave PAW code, using SCAN, a meta-GGA functional, with spin. DFT starts from a learned potential's guess (PET-MAD or PET-OMat) where that lies near the starting structure, and from the starting structure too where the guess goes far. A few collinear magnetic orders are tried wherever a moment survives, and the relaxation keeps the starting symmetry unless such an order lowers it. All this is at 0 K, for perfectly ordered crystals, without zero-point energy, spin–orbit coupling, a Hubbard U or long-range dispersion forces. VASP gives the energies, forces and stresses, and our own optimiser moves the atoms and the cell, with the stress corrected for the finite cutoff."}, "notes": ["Yb's 4f electrons are in the valence. Functionals often place such levels poorly, and we haven't tested SCAN on them."], "caution": "Some of these results are doubtful; see the notes after them.", "structure": {"cell": {"a": 6.364, "b": 6.576, "c": 8.477, "beta": 107.32}, "sites": [["K", "2a", 0.2353, 0, 0.4366], ["Yb", "2a", 0.2652, 0.9729, 0.9468], ["Si", "2a", 0.28, 0.5199, 0.1738], ["S", "2a", 0.0729, 0.5765, 0.9316], ["S", "2a", 0.0819, 0.5224, 0.332], ["S", "2a", 0.4769, 0.2508, 0.7807], ["S", "2a", 0.4728, 0.2521, 0.199]], "relaxed_in": "SCAN", "starting_structure": "a measured one from the Crystallography Open Database", "before_relaxation": {"space_group": "P2_1", "cell": {"a": 6.316, "b": 6.557, "c": 8.571, "beta": 108.09}, "sites": [["K", "2a", 0.2301, 0, 0.4358], ["Yb", "2a", 0.2693, 0.9786, 0.9505], ["Si", "2a", 0.2821, 0.5157, 0.174], ["S", "2a", 0.0746, 0.5715, 0.931], ["S", "2a", 0.0833, 0.5148, 0.3298], ["S", "2a", 0.4751, 0.2507, 0.7815], ["S", "2a", 0.4825, 0.2515, 0.2002]]}}, "values": {"volume_Å3_per_atom": 24.19, "density_g_per_cm3": 3.61, "formation_energy_eV_per_atom": -1.49, "band_gap_eV": 0.22, "least_direct_gap_eV": 0.37, "magnetic_order": "antiferromagnetic", "net_spin_moment_μB_per_formula_unit": 0.0, "largest_atomic_spin_moment_μB": 0.71}, "measured": ["Measured at 298 K: a = 6.316 Å, b = 6.557 Å, c = 8.571 Å and β = 108.09° (Zeitschrift für Kristallographie - New Crystal Structures 220, 293, 2005; COD 8102900). The relaxed volume is 0.4% larger. In the measured cell, the relaxed fractional coordinates put every atom within 0.06 Å of its measured place."], "notes_on_the_results": {"notes": ["Relaxed KYbSiS₄: space group P2_1, 14 atoms in the primitive cell, 24.19 Å³ per atom, 3.61 g/cm³", "Neighbours: K has 8 S at 3.19 to 3.61 Å [1 more S at 4.20 Å]. Yb has 7 S at 2.73 to 2.87 Å. Si has 4 S (1 at 2.10 and 3 at 2.12 Å) [SiS₄ tetrahedron, angles 102 to 115°]. S1 has 1 Si at 2.12 Å, 2 Yb at 2.73 and 2.87 Å and 1 K at 3.19 Å. S2 has 1 Si at 2.10 Å, 1 Yb at 2.73 Å and 3 K (1 at 3.21, 1 at 3.33 and 1 at 3.61 Å). S3 and S4 have 1 Si at 2.12 Å, 2 Yb at 2.76 to 2.87 Å and 2 K at 3.30 to 3.50 Å. The shortest Yb–Si distance is 3.33 Å and K–Si 3.79 Å.", "DFT ends in this structure from the starting structure.", "Formation energy: −1.490 eV per atom, from bcc K (space group Im-3m), fcc Yb (space group Fm-3m), Si (space group Fd-3m) and orthorhombic S₈ (space group Fddd).", "Magnetism: antiferromagnetic, with no net moment. Spins are opposed in all of the Yb–Yb pairs at 4.35 Å and in all at 4.98 Å. The spins form alternating (010) layers, 3.3 Å apart. The moments within atomic spheres, whose radii are about 0.4 of each atom's shortest bond and so grow with it, are Yb ±0.71 μB.", "No state is clearly lower than this one, of those found from 11 collinear starts. On the structure relaxed from parallel spins, rougher runs with fewer k-points give the states these energies in meV per Yb, by the share of Yb–Yb pairs that are opposed: all at 4.35 Å, all at 4.99 Å and none at 8.01 Å, −7.1; half at 4.35 Å, half at 4.99 Å and half at 8.01 Å, −6.0; none at 4.35 Å, none at 4.99 Å and all at 8.01 Å, −3.9; none at 4.35 Å, all at 4.99 Å and none at 8.01 Å, −2.2; this order (all at 4.35 Å, all at 4.99 Å and all at 8.01 Å), −0.3; parallel, 0. With each relaxed and with the full k-points, this state lies 2.9 meV per Yb below parallel spins. The order that is lowest in the list has no final run to set against this one, so the pattern of the opposed spins is in doubt. The list leaves out further states, from 0.0 up.", "Band gap (SCAN): 0.22 eV, indirect, from Γ to the zone-boundary point k = (0, 0.5, 0.5). The least direct gap is 0.37 eV, at Γ. Here k is in the reciprocal axes of the conventional cell."], "on_the_method": {"caveats": ["The order that is lowest in the list has no final run to set against this one, so the pattern of the opposed spins is in doubt."]}}, "run_times": {"this_calculation": ["VASP, SCAN single point, 7 runs (14 atoms, light settings): from 8.8 min (24 k-points) to 68 min (18 k-points, spin-polarised) on 4 vCPUs, summing to 3.6 h.", "VASP, SCAN single point, 13 runs (spin-polarised): from 33 min (14 atoms, 96 k-points) to 5.7 h (28 atoms, 48 k-points) on 16 vCPUs, summing to 26 h.", "VASP, SCAN single point (28 atoms, 48 k-points, spin-polarised): 5.6 h on 32 vCPUs (Intel Xeon).", "The learned potential PET-OMat, finite-difference Hessian to precondition DFT's relaxation, 9 runs: from 9 s (14 atoms) to 17 s (28 atoms) on 4 vCPUs, summing to 2.0 min.", "VASP, SCAN relaxation, unfinished (14 atoms, 60 k-points, spin-polarised): 6.0 h on 16 vCPUs (AMD EPYC).", "VASP, SCAN relaxation, unfinished (28 atoms, 18 k-points, spin-polarised): 10 h on 32 vCPUs (AMD EPYC).", "VASP, SCAN relaxation, 4 runs (14 atoms, spin-polarised): from 66 min (18 k-points, 14 steps) to 3.9 h (30 k-points, 11 steps) on 16 vCPUs (AMD EPYC), summing to 10 h.", "VASP, SCAN relaxation, 2 runs (28 atoms, 18 k-points, spin-polarised): 3.4 h (4 steps) and 9.9 h (9 steps) on 32 vCPUs.", "VASP, SCAN relaxation, unconverged (28 atoms, 18 k-points, spin-polarised, 26 steps): 7.8 h on 32 vCPUs (Intel Xeon).", "VASP, SCAN single point, unfinished (28 atoms, 48 k-points, spin-polarised): 6.0 h on 16 vCPUs (Intel Xeon).", "VASP, SCAN single point with band energies (14 atoms, 96 k-points, bands at 276 k-points, spin-polarised): 41 min on 32 vCPUs (Intel Xeon).", "Together these used 1976 vCPU-hours."]}}